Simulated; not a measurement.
{"formula": "TlBa2(OH)7", "space_group": "C2/c", "property": "band gap", "method": {"name": "HSE06, without phonons or spin–orbit coupling, but for the values that name the coupling", "program": "dft"}, "notes": ["The change that spin–orbit coupling makes to the gap is from HSE06 made self-consistent with it.", "Coordinates of k are in the reciprocal axes of the conventional cell."], "structure": {"cell": {"a": 11.915, "b": 6.512, "c": 10.591, "beta": 98.65}, "sites": [["Tl", "4c", 0.25, 0.25, 0], ["Ba", "8f", 0.1197, 0.1885, 0.6327], ["O", "4e", 0, 0.5099, 0.25], ["O", "8f", 0.0972, 0.051, 0.8986], ["O", "8f", 0.1678, 0.4539, 0.4575], ["O", "8f", 0.1894, 0.2081, 0.196], ["H", "4e", 0, 0.362, 0.25], ["H", "8f", 0.1073, 0.4834, 0.3855], ["H", "8f", 0.1322, 0.0603, 0.3577], ["H", "8f", 0.1385, 0.3222, 0.2023]], "relaxed_in": "r²SCAN", "starting_structure": "a calculated one from the Materials Project"}, "values": {"band_gap_eV": 4.11, "gap_type": "indirect", "valence_top_at": "zone-boundary point k = (1, 0, 0)", "conduction_bottom_at": "Γ", "least_direct_gap_eV": 4.15, "least_direct_gap_at": "Γ", "band_gap_with_spin_orbit_eV": 4.1, "least_direct_gap_with_spin_orbit_eV": 4.13}, "ground_state": {"method": "r²SCAN", "program": "dft", "energy_above_hull_meV_per_atom": 0, "band_gap_eV": 3.09, "band_gap_with_spin_orbit_eV": 3.08, "magnetic_order": "none"}, "notes_on_the_results": {"on_the_method": {"known_error": "In our tests on crystals other than halides to which it gave 4 to 6 eV, HSE06 missed 14 measured band gaps by 0.4 eV on average, nearly always too narrow, and 28 edges of absorption by as much, either way."}}, "run_times": {"this_property": ["HSE06 single point with band energies, 2 runs (34 atoms): 19 s (15 k-points, bands at 1 k-point) and 28 s (18 k-points, bands at 4 k-points) on 16 vCPUs (AMD EPYC).", "HSE06+SOC single point with band energies (34 atoms, 15 k-points, bands at 1 k-point): 1.7 min on 32 vCPUs (AMD EPYC).", "Together these used 67 vCPU-minutes."]}}